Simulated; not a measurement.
{"formula": "CsCdBr3", "space_group": "P6_3/mmc", "property": "large polarons", "method": {"name": "r²SCAN+rVV10, by Fröhlich's model and Feynman's solution of it, from the band masses, the Born charges and the vibrations at Γ, with the response to a field in r²SCAN", "program": "dft", "known_error": "In our tests on six simple semiconductors and halides, the electrons' coupling lay within 20% of the value that follows from measurements in five (listed by Devreese, arXiv:cond-mat/0004497) and was half of it in CuCl (whose measured phonon we took from memory), and holes, edges of d or f bands and compounds of Pb, Bi or Po weren't tested."}, "notes": ["Spin–orbit coupling is left out. Where an edge is made of the levels of Br, other than s levels, it can change that carrier's mass severalfold, and the other values change with the mass.", "Masses are in electron masses, at the polar phonons' energy from each band edge, and α is the Fröhlich coupling. The model leaves out short-range forces, which can trap a carrier whatever its α.", "The remaining notes are on the crystal's structure and ground state.", "The gap of a halide in r²SCAN+rVV10 is typically 25 to 35% too narrow, by our tests."], "caution": "Some of these results are doubtful; see the notes after them.", "structure": {"cell": {"a": 7.637, "c": 6.656}, "sites": [["Cs", "2c", "1/3", "2/3", 0.25], ["Cd", "2a", 0, 0, 0], ["Br", "6h", 0.8321, 0.6642, 0.25]], "relaxed_in": "r²SCAN+rVV10", "starting_structure": "a measured one from the Crystallography Open Database"}, "values": {"electron_frohlich_coupling": null, "electron_polaron_binding_meV": null, "electron_polaron_mass_m_e": null, "hole_frohlich_coupling": null, "hole_polaron_binding_meV": null, "hole_polaron_mass_m_e": null, "mean_longitudinal_polar_phonon_meV": null}, "ground_state": {"method": "r²SCAN+rVV10", "program": "dft", "energy_above_hull_meV_per_atom": 0, "magnetic_order": "none"}, "notes_on_the_results": {"notes": ["A polar vibration is so soft that the coupling depends on small errors in the forces. The lowest polar one lies at 34 cm⁻¹, and its kinetic energy is 73% Cs and 18% Br. Adding (2.5 meV)² to the square of each vibration's energy changes the coupling by more than our limit of 8%.", "ε∞ is 3.31 and ε₀ is 8.08, and 1/ε∞ − 1/ε₀, as a mean over directions, is 0.176. The longitudinal polar modes that screen most lie between 7 and 22 meV. One mean stands for them only roughly. Of all this, only ε∞ counts as a value.", "Electrons, at Γ: the conductivity mass is 0.33, and α uses ⟨√m⟩² = 0.33. Summed over the polar modes, α is 3.32, and with a mean phonon of 14 meV the length √(ħ/2mω) is 28.7 Å. The polaron is bound by 47.9 meV, and its mass is 0.68. None of these numbers for the electrons counts as a value, since they rest on that soft vibration.", "Holes, at Γ: the conductivity mass is 2.4, and α uses ⟨√m⟩² = 1.9, over 2 bands. Summed over the polar modes, α is 7.83, and with a mean phonon of 14 meV the length √(ħ/2mω) is 12.1 Å. The polaron is bound by 130 meV, and its mass is 110. The bands' mixing, which is left out, would make the polaron heavier. By direction and band, the masses run from about 0.41 to 5.4 or more, so one mass stands for them only roughly. The polaron's binding and mass are unsure, since so strongly coupled a carrier may well trap itself and hop, which a large polaron's model doesn't describe. None of these numbers for the holes counts as a value, since they rest on that soft vibration, and since in r²SCAN+rVV10 another valley at M, or a flat stretch of the band, lies within 0.05 eV of their edge, and the model leaves that out.", "The remaining notes are on the crystal's structure and ground state.", "The crystal's relaxation began in space group P6_3mc with 10 atoms in the primitive cell, and ended within 0.03 Å of the higher symmetry of space group P6_3/mmc."]}, "run_times": {"this_property": ["r²SCAN+rVV10 finite-difference Γ-point phonons with their ground state (10 atoms, 36 k-points): 22 s on 16 vCPUs (AMD EPYC).", "r²SCAN DFPT permittivity and Born charges with their ground state (10 atoms, 36 k-points, further k-points of its own for the field's response): 31 s on 4 vCPUs (AMD EPYC).", "r²SCAN+rVV10 single point with band energies, 3 runs (10 atoms, 36 k-points): from 10 s (bands at 5 k-points) to 22 s (bands at 42 k-points) on 4 vCPUs (AMD EPYC), summing to 43 s.", "Together these used 11 vCPU-minutes."]}}